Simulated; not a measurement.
{"formula": "CaMgSiO4", "space_group": "Pnma", "property": "relaxed structure and ground state", "method": {"name": "HSEsol", "program": "dft", "in_general": "The crystal is relaxed with density functional theory in a plane-wave PAW code, using HSEsol, a hybrid of PBEsol with a quarter of exact exchange at short range, with spin. DFT starts from a learned potential's guess (PET-MAD or PET-OMat) where that lies near the starting structure, and from the starting structure too where the guess goes far. A few collinear magnetic orders are tried wherever a moment survives, and the relaxation keeps the starting symmetry unless such an order lowers it. All this is at 0 K, for perfectly ordered crystals, without zero-point energy, spin–orbit coupling, a Hubbard U or long-range dispersion forces. Here r²SCAN relaxes each crystal first and searches its magnetic orders. HSEsol then relaxes it again on a coarser k-mesh, and its energy is corrected to the usual mesh by the change that r²SCAN shows between the two. In HSE06, where we tested it, that leaves an error of about 2 meV per atom in an insulator, and up to 20 in a metal. Where both functionals give a crystal no moments and a gap of over 0.15 eV, and r²SCAN shows that the coarser mesh displaces its structure, that is corrected in the same way.", "caveats": ["HSEsol keeps HSE06's screening length, which HSE06's authors chose partly by its agreement with 13 solids' measured band gaps, and this crystal may have been among them."]}, "structure": {"cell": {"a": 11.027, "b": 6.315, "c": 4.785}, "sites": [["Ca", "4c", 0.224, 0.25, 0.4793], ["Mg", "4a", 0, 0, 0], ["Si", "4c", 0.4194, 0.25, 0.9119], ["O", "4c", 0.052, 0.25, 0.7467], ["O", "4c", 0.4228, 0.25, 0.2487], ["O", "8d", 0.1469, 0.5443, 0.2728]], "relaxed_in": "HSEsol", "starting_structure": "a measured one from the Crystallography Open Database", "before_relaxation": {"space_group": "Pnma", "cell": {"a": 11.11, "b": 6.389, "c": 4.828}, "sites": [["Ca", "4c", 0.2232, 0.25, 0.4775], ["Mg", "4a", 0, 0, 0], ["Si", "4c", 0.4184, 0.25, 0.911], ["O", "4c", 0.051, 0.25, 0.746], ["O", "4c", 0.4223, 0.25, 0.2457], ["O", "8d", 0.1475, 0.5457, 0.2733]]}}, "values": {"volume_Å3_per_atom": 11.9, "density_g_per_cm3": 3.12, "formation_energy_eV_per_atom": -3.151, "band_gap_eV": 6.52, "least_direct_gap_eV": 6.52, "magnetic_order": "none"}, "measured": ["Measured at an unlisted temperature: a = 11.110 Å, b = 6.389 Å and c = 4.828 Å (Pilati et al., Acta Crystallographica B, 1995; COD 2101344). The relaxed volume is 2.8% smaller. In the measured cell, the relaxed fractional coordinates put every atom within 0.02 Å of its measured place."], "notes_on_the_results": {"notes": ["Relaxed CaMgSiO₄: space group Pnma, 28 atoms in the primitive cell, 11.90 Å³ per atom, 3.12 g/cm³", "Neighbours: Ca has 6 O at 2.27 to 2.45 Å [CaO₆ octahedron, angles 66 to 110°]. Mg has 6 O (2 at 2.07, 2 at 2.10 and 2 at 2.16 Å) [MgO₆ octahedron, angles 75 to 105°]. Si has 4 O (1 at 1.61, 2 at 1.63 and 1 at 1.65 Å) [SiO₄ tetrahedron, angles 102 to 116°]. O1 has 1 Si at 1.65 Å, 2 Mg at 2.07 Å and 1 Ca at 2.29 Å. O2 has 1 Si at 1.61 Å, 2 Mg at 2.16 Å and 1 Ca at 2.45 Å. O3 has 1 Si at 1.63 Å, 1 Mg at 2.10 Å and 2 Ca at 2.27 and 2.38 Å. The shortest Mg–Si distance is 2.68 Å, Ca–Si 2.99 Å, Mg–Mg 3.16 Å, Ca–Mg 3.43 Å and Si–Si 3.72 Å.", "Formation energy: −3.151 eV per atom, from fcc Ca (space group Fm-3m), hcp Mg (space group P6_3/mmc), Si (space group Fd-3m) and O₂ molecules.", "Magnetism: no moments.", "r²SCAN had relaxed the crystal to 12.14 Å³ per atom.", "Band gap (HSEsol): 6.52 eV, direct, at Γ. On this structure r²SCAN's gap is 5.57 eV, and direct."]}, "run_times": {"this_calculation": ["r²SCAN single point (28 atoms, 24 k-points, spin-polarised): 3 s on one H100 GPU.", "r²SCAN single point, 2 runs (28 atoms): 16 s (18 k-points) and 42 s (120 k-points) on 4 vCPUs (Intel Xeon).", "r²SCAN single point (28 atoms, 120 k-points): 7 s on 16 vCPUs (AMD EPYC).", "r²SCAN relaxation (28 atoms, 24 k-points, 4 steps): 16 s on 4 vCPUs (Intel Xeon 6975P-C).", "HSEsol relaxation (28 atoms, 18 k-points, 5 steps): 5.7 min on 16 vCPUs (AMD EPYC).", "r²SCAN single point with band energies (28 atoms, 24 k-points, bands at 67 k-points): 19 s on 16 vCPUs (AMD EPYC).", "r²SCAN single point with band energies (28 atoms, 24 k-points, bands at 11 k-points): 18 s on 4 vCPUs (Intel Xeon).", "HSEsol single point with band energies (28 atoms, 18 k-points, bands at 1 k-point): 71 s on 16 vCPUs (AMD EPYC).", "Together these used 2.1 vCPU-hours and 3 s of an H100."]}}